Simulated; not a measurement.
{"fragment": "Ir(acac)3", "formula": "IrC15H21O6", "covered_by": "CH3*, 10 in the cell, or 5.5 a nm²", "abbreviations": {"acac": "acetylacetonate, C5H7O2"}, "face": "Ir(211)", "about": "Part of a network of reactions for the thermal atomic layer deposition of Ir on itself. The slab was cut from the crystal at rev-vdW-DF2's lattice (a = 3.859 Å), and is 8.5 Å thick, with its lowest 50% of atoms held. It has (111) terraces three atoms wide, between (100) steps. In rev-vdW-DF2's tests of this slab with Cl, CO and an adatom, a finer k-mesh than the energies' moved an energy of adsorption by up to 0.008 eV (0.4%), a wider cell (where the site was the same) by 0.009 eV (0.5%), and more held layers by 0.02 eV (1.2%), where the percentages are of those energies' mean size.", "method": "Plane-wave PAW DFT in our DFT code. rev-vdW-DF2 made the structures and vibrations, from starts that learned potentials proposed, and r²SCAN+rVV10, optB88-vdW and RPBE are single points on those structures. optB88-vdW is close kin to rev-vdW-DF2, so their agreement shows little. RPBE has no dispersion, so it binds large fragments too weakly, to the slab and to each other. A star marks what is adsorbed. Energies are electronic, with no zero-point energy unless they say so. PET-MAD ran with D3 dispersion. The slab is Ir120, with its lowest 60 atoms held, in a cell of 1.82 nm² by 32.5 Å, with a dipole correction. Its k-mesh is 2×2 shifted for structures and 2×2 shifted for energies, which are extrapolated from a Gaussian smearing of 0.2 eV. Each energy had a search for lower electronic states. rev-vdW-DF2's also tested for a magnet, and the other methods have spin only where it found one. In a bond or a structure the slab's atoms are marked (s) and the layer's (l), and z is from the slab's highest atom under the layer alone. Atoms count as bonded within 1.22 times the sum of their covalent radii plus 0.1 Å, and hollows of different stacking aren't told apart. Wavenumbers are with the slab held still, so by the reduced mass the stretch of a bond to one of its atoms is too low, by up to about half where that atom is much the lighter. The layer is held still too, so the stretch of a heavy atom's bond to one of its light atoms can be several times too low. The layer's copies are spectators, and whatever the equation names is added to them. Every structure has that same count, which stay whole on the slab but are arranged anew, and its energy is taken against the layer alone, as its own search arranged it, which needn't be the lowest way. What is added can squeeze the spectators into the rest of a small cell, which can cost more than on a wide face at this coverage. Only a metal atom that is added, bare or in a complex, may bond to spectators, and not if one of its ligands is their like. Any other bond to one counts as another species, and so as another step. Whether such a layer would form, or last at a process's temperature, isn't tested here.", "the_layer_alone_in_rev-vdW-DF2": {"copies_by_their_bonds": {"C to 1 Ir": 8, "C to 2 Ir; H to 1 Ir": 2}}, "known_errors": ["Against 9 binding energies of H, O and small molecules on Ru, Rh and Ir, derived from measurements, the mean absolute error was 0.33 eV (29% of the mean size) in rev-vdW-DF2, 0.49 (43%) in r²SCAN+rVV10, 0.33 (29%) in optB88-vdW and 0.29 (25%) in RPBE. In rev-vdW-DF2, all of them were too strong. RPBE's error is mostly that of NH₃ and two alkanes, which it binds too weakly or not at all. In rev-vdW-DF2, 7 differences between them of over 0.2 eV (0.61 on average) were 25% off, and 100% had the right sign. So rev-vdW-DF2 missed our pass mark (0.2 eV and 25%, with differences under 50% off and 85% right in sign). Trends between faces are barely tested. No measured case had a halogen, a precursor or a large ligand, or was on Mo or a compound.", "In all 26 whole reactions that were checked against tabulated enthalpies (of metal halides, carbonyls and RuO₄), all four methods put the way from the gaseous precursor to the film too far uphill, by a mean 1.6 to 1.9 eV a molecule (47% to 57% of the mean size). Their spread doesn't show this error, and how it's shared among the steps is unknown.", "That check is of clean faces. Among spectators only two values were checked, water's binding among O on Ru and CO's barrier to burning among O on Rh (with 0.44 of a layer, against the measured 0.5), and the mean absolute error was 0.18 eV (20% of the mean size) in rev-vdW-DF2, 0.33 (37%) in r²SCAN+rVV10, 0.18 (21%) in optB88-vdW and 0.27 (30%) in RPBE. These are too few for a pass.", "A lower arrangement may exist. A fragment that is no step's reactant has seldom had such a start.", "Of 161 random states and tops on covered faces, a search twice as long from another seed found one lower by over 0.1 eV for 29 (18%), by 1.12 eV at most, and only a higher one for 25. It found one for 1 of the 2 that had none.", "In 14 random cases with no spin in the narrower cells, VASP's r²SCAN+rVV10 gave the saddles' heights over their two ends within 0.008 eV of this program's on average (1.0% of their mean size), and 0.04 eV at worst."], "search": "The learned potential PET-MAD relaxed 56 starts, and then 48 changes to the lowest. The starts brought the free molecule down onto the layer or into a hole in it, or took its poses from the clean face, so a lower form may lie behind a barrier. Another learned potential relaxed the lowest again. DFT relaxed 6 of the proposed structures. The given state is from one that was taken from the path of a step.", "reaction": "Ir(acac)3(g) → Ir(acac)3*", "its_energy_eV": {"covered": {"rev-vdW-DF2": -1.04, "r²SCAN+rVV10": -1.67, "optB88-vdW": -1.34, "RPBE": 3.09, "range": "4.76 eV, 267% of their mean size (0.63 eV without RPBE)", "signs": "differ, but only by RPBE's"}, "clean": {"rev-vdW-DF2": -3.22, "r²SCAN+rVV10": -3.99, "optB88-vdW": -3.32, "RPBE": -0.34}}, "rise_from_the_clean_face_eV": {"rev-vdW-DF2": 2.18, "r²SCAN+rVV10": 2.32, "optB88-vdW": 1.98, "RPBE": 3.43, "range": "1.45 eV, 59% of their mean size (0.34 eV without RPBE)", "signs": "agree"}, "in_rev-vdW-DF2": {"bonded": "C to 1 Ir (×3); O to 1 Ir", "bonded_on_the_clean_face": "C to 1 Ir (×3); O to 1 Ir", "bonds_to_the_slab_Å": {"C8–Ir(s)": [2.29], "C20–Ir(s)": [2.14], "O21–Ir(s)": [2.11], "C22–Ir(s)": [2.22]}, "own_bonds_Å": {"C2–C6": 1.49, "Ir1–O7": 2.0, "C6–O7": 1.28, "C6–C8": 1.44, "C8–C10": 1.45, "C10–C11": 1.5, "Ir1–O15": 2.01, "C10–O15": 1.27, "C16–C20": 1.5, "Ir1–O21": 2.04, "C20–O21": 1.41, "C20–C22": 1.45, "C22–C24": 1.44, "C24–C25": 1.5, "Ir1–O29": 2.02, "C24–O29": 1.27, "C30–C34": 1.5, "Ir1–O35": 2.01, "C34–O35": 1.29, "C34–C36": 1.4, "C36–C38": 1.4, "C38–C39": 1.5, "Ir1–O43": 2.01, "C38–O43": 1.29}, "bader_charge_e": -0.03, "bader_charges_e": {"Ir1": 1.58, "C2": 0.01, "C6": 0.76, "O7": -1.07, "C8": -0.13, "C10": 0.78, "C11": 0.01, "O15": -1.05, "C16": 0.02, "C20": 0.41, "O21": -0.99, "C22": -0.12, "C24": 0.79, "C25": 0.01, "O29": -1.05, "C30": 0.02, "C34": 0.73, "O35": -1.06, "C36": -0.05, "C38": 0.73, "C39": 0.03, "O43": -1.05}, "work_function_eV": {"the_layer_alone": 4.73, "with_it": 3.71}, "wavenumbers_cm-1": "9i 35 40 51 65 70 79 81 89 91 113 121 129 137 167 171 188 199 206 216 220 224 233 241 251 253 261 271 282 288 297 305 309 325 337 369 411 415 436 463 470 494 514 521 537 601 612 636 640 650 654 690 694 706 753 776 777 818 901 912 926 930 943 966 985 987 998 1003 1006 1011 1012 1015 1017 1017 1020 1091 1172 1192 1193 1232 1240 1264 1327 1335 1339 1339 1349 1352 1380 1383 1395 1400 1403 1403 1404 1413 1414 1420 1421 1425 1428 1440 1453 1474 1481 1515 1520 1528 2883 2918 2920 2932 2949 2955 2976 2985 2993 3003 3005 3012 3012 3019 3047 3049 3053 3054 3055 3056 3111", "to_the_nearest_spectators_Å": ["H23–H(l) 2.07", "H3–H(l) 2.10", "H5–H(l) 2.16"], "structure_Å": "Ir1 0.00 0.00 3.66; C2 -2.20 -3.40 2.44; H3 -1.95 -4.31 1.87; H4 -2.50 -3.67 3.46; H5 -3.04 -2.90 1.95; C6 -1.04 -2.46 2.52; O7 -1.35 -1.29 2.93; C8 0.30 -2.94 2.28; H9 0.35 -4.03 2.23; C10 1.49 -2.38 2.88; C11 2.74 -3.19 2.87; H12 2.57 -4.15 3.38; H13 3.03 -3.42 1.82; H14 3.55 -2.65 3.37; O15 1.55 -1.26 3.49; C16 1.76 2.84 1.90; H17 1.73 3.92 1.67; H18 2.49 2.37 1.22; H19 2.11 2.69 2.93; C20 0.41 2.22 1.74; O21 0.42 0.81 1.83; C22 -0.76 2.90 2.27; H23 -0.64 3.98 2.39; C24 -1.69 2.37 3.23; C25 -2.88 3.21 3.61; H26 -3.57 2.62 4.22; H27 -3.39 3.59 2.72; H28 -2.54 4.08 4.19; O29 -1.55 1.29 3.88; C30 2.67 2.30 6.08; H31 2.88 2.31 7.16; H32 3.60 2.06 5.54; H33 2.36 3.30 5.76; C34 1.61 1.30 5.72; O35 1.30 1.30 4.47; C36 1.05 0.47 6.70; H37 1.42 0.61 7.72; C38 0.08 -0.52 6.53; C39 -0.43 -1.31 7.71; H40 -1.51 -1.17 7.81; H41 -0.25 -2.38 7.55; H42 0.06 -1.00 8.64; O43 -0.47 -0.87 5.41; Ir(s) 0.26 -2.63 0.01; Ir(s) -0.77 2.77 0.05; Ir(s) -0.23 0.07 -0.04; H(l) -1.18 5.87 1.73; H(l) -1.90 -6.41 1.80; H(l) -4.68 -4.31 2.03"}, "run_times": ["a search for a fragment's layers with the learned potential PET-MAD (240 atoms): 7,688 s on 16 vCPUs (Intel Xeon).", "anneals by molecular dynamics, and relaxations with a learned potential, and not DFT (160 atoms): 109 s on one shared H100.", "relaxations with a learned potential, and not DFT, 2 runs (160 to 203 atoms): 1 to 2 s each on one shared H100.", "rev-vdW-DF2 relaxation of a slab in our DFT code, 10 runs (160 to 203 atoms): 364 to 2,124 s each on 16 vCPUs (AMD EPYC, Intel Xeon).", "rev-vdW-DF2 single point on a slab in our DFT code, with a search for lower electronic states, 4 runs (160 to 203 atoms): 214 to 1,127 s each on 16 vCPUs (AMD EPYC, Intel Xeon).", "a search for a fragment's poses with the learned potential PET-MAD (163 atoms): 3,095 s on 16 vCPUs (AMD EPYC).", "a search for a fragment's poses among spectators with the learned potential PET-MAD (203 atoms): 2,583 s on 16 vCPUs (Intel Xeon).", "r²SCAN+rVV10 single point on a slab in our DFT code, with a search for lower electronic states, 2 runs (160 to 203 atoms): 354 to 1,413 s each on 16 vCPUs (AMD EPYC, Intel Xeon).", "optB88-vdW single point on a slab in our DFT code, with a search for lower electronic states, 2 runs (160 to 203 atoms): 194 to 207 s each on 16 vCPUs (AMD EPYC, Intel Xeon).", "RPBE single point on a slab in our DFT code, with a search for lower electronic states, 2 runs (160 to 203 atoms): 231 to 328 s each on 16 vCPUs (Intel Xeon).", "rev-vdW-DF2 force constants of an adsorbate by finite differences in our DFT code, 8 runs (203 atoms): 1,971 to 9,477 s each on 16 vCPUs (Intel Xeon)."]}